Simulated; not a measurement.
{"material": "amorphous Y₀.₆Al₀.₄O₁.₅ on GaN", "family": "amorphous insulators on GaN and silicon carbide", "design": {"channel": "GaN", "host": "Y", "guest": "Al", "share": 0.4, "nitrogen": 0}, "what": "one cell of amorphous Y₀.₆Al₀.₄O₁.₅", "formula": "Al17Y25O63", "method": "Quenched from the melt with the learned potential PET-MAD, which also gave the vibrations, and relaxed with its cell in r²SCAN (our DFT code). The gap with vibrations is from one snapshot, so its difference from the gap at rest is noisy. A gap is at Γ. It passes over one filled level for every 20 anions, and up to as many empty ones that are spread over fewer than ten atoms. The optical permittivity is from r²SCAN in VASP.", "check_against_measurements": {"summary": "Barriers for holes were compared with 18 photoemission values from three groups, mostly of simple oxides on GaN. A change of insulator within one group's values was 0.63 eV off, against 1.03 eV for predicting no change, but among the metal oxides alone it was hardly better than predicting no change. Barriers for electrons failed the same check (1.6 eV off, no better than no change), and oxynitrides, the interface's own dipole and the other properties are unchecked.", "properties": {"barrier for holes": {"bar": "missed, with an error in a change of 0.63 eV, where 0.5 was allowed and predicting no change gives 1.03", "least_change_taken_as_resolved": "0.65 eV"}}, "failed": {"barrier for electrons": "an error in a change of 1.63 eV, against a bar of 0.50 and 1.60 for predicting no change"}}, "known_limit": "Against 12 measured cases on GaN and SiC, ten of this method's conduction edges were within about 0.8 eV, as often high as low. MgO's was about 3 eV too low, and that of an oxide of Al and Ti 1.5 eV too high. So a change in the barrier for electrons between insulators was no better than predicting none.", "caveats": ["By our own rule, a cell is partly crystallised if its cations' strongest Bragg peak is over half a perfect crystal's. Glassy ones have 0.15 to 0.4 of it, and some lie between.", "The hybrid's gaps of these glasses can miss those of real films by about 2 eV either way. Silica's is 9.9 eV against a measured 8.9 (Afanas'ev and Stesmans, 2000), and MgO's barriers on GaN are 2.3 eV for holes and 0.1 for electrons, against a measured 1.2 and 2.8 (Supardan and colleagues, 2019)."], "quench_ps": 13.8, "partly_crystallised": false, "density_g_cm3": 4.363, "optical_permittivity_zz": 3.418, "gap_ev": {"r2scan": 4.42, "hse06": 5.411, "dielectric_dependent_pbe0": 6.541, "dielectric_dependent_pbe0_with_vibrations": 6.317}, "cations": {"Al": {"anions_around": 4.294, "median_bond_angstrom": 1.785}, "Y": {"anions_around": 6.64, "median_bond_angstrom": 2.325}}, "largest_force_left_ev_angstrom": 0.025, "structure_from_learned_potential": {"lattice_angstrom": [[11.232, 0.0, 0.0], [0.0, 11.232, 0.0], [0.0, 0.0, 11.232]], "sites_fractional": [["Al", 0.238, 0.345, 0.0638], ["O", 0.5369, 0.6683, 0.3804], ["O", 0.0002, 0.7673, 0.4002], ["Al", 0.3686, 0.9613, 0.5613], ["Y", 0.6804, 0.009, 0.1469], ["O", 0.5847, 0.6435, 0.7202], ["O", 0.1661, 0.1028, 0.3568], ["Y", 0.6655, 0.6364, 0.2238], ["O", 0.9083, 0.3475, 0.1515], ["O", 0.5905, 0.3674, 0.9414], ["O", 0.3853, 0.1054, 0.514], ["O", 0.3136, 0.9016, 0.6928], ["O", 0.8989, 0.0772, 0.408], ["O", 0.2716, 0.6242, 0.3461], ["Y", 0.4817, 0.4277, 0.0877], ["Al", 0.3115, 0.6037, 0.1978], ["Y", 0.4846, 0.2085, 0.877], ["O", 0.4836, 0.2902, 0.3603], ["Al", 0.9282, 0.6251, 0.41], ["Y", 0.0227, 0.7452, 0.1797], ["O", 0.1482, 0.2844, 0.9477], ["Al", 0.63, 0.3013, 0.3024], ["Y", 0.1493, 0.9142, 0.789], ["Y", 0.9544, 0.418, 0.5796], ["O", 0.0845, 0.2842, 0.6606], ["O", 0.1634, 0.2959, 0.1965], ["O", 0.8648, 0.2137, 0.8532], ["Y", 0.3321, 0.2029, 0.2799], ["O", 0.3747, 0.2596, 0.069], ["O", 0.2764, 0.6027, 0.6214], ["O", 0.6303, 0.6498, 0.9924], ["O", 0.6603, 0.9579, 0.3331], ["Al", 0.7819, 0.1464, 0.4885], ["Al", 0.7731, 0.2606, 0.7338], ["O", 0.7841, 0.6769, 0.3618], ["Y", 0.6888, 0.5176, 0.8354], ["O", 0.0085, 0.3083, 0.4152], ["O", 0.577, 0.8223, 0.1635], ["O", 0.6173, 0.4481, 0.2376], ["Y", 0.9942, 0.1878, 0.2317], ["Al", 0.2309, 0.9662, 0.3239], ["O", 0.5545, 0.4549, 0.5393], ["Al", 0.6944, 0.9697, 0.8672], ["Y", 0.885, 0.7671, 0.6845], ["Y", 0.6543, 0.626, 0.5359], ["Y", 0.7616, 0.2695, 0.0335], ["O", 0.8366, 0.9719, 0.7962], ["Al", 0.921, 0.5011, 0.1046], ["O", 0.2725, 0.0359, 0.9204], ["O", 0.3623, 0.9995, 0.239], ["Y", 0.4283, 0.487, 0.4037], ["Y", 0.1775, 0.72, 0.483], ["Al", 0.5128, 0.7402, 0.0485], ["Y", 0.4954, 0.8623, 0.3443], ["O", 0.327, 0.4469, 0.2222], ["O", 0.8549, 0.6012, 0.563], ["O", 0.0584, 0.5502, 0.4788], ["O", 0.6595, 0.0756, 0.5542], ["O", 0.5956, 0.9148, 0.7605], ["O", 0.8477, 0.1118, 0.1122], ["O", 0.0808, 0.7548, 0.6722], ["O", 0.0311, 0.0043, 0.6508], ["O", 0.8436, 0.6499, 0.1011], ["O", 0.6245, 0.2326, 0.7352], ["O", 0.984, 0.5602, 0.2574], ["O", 0.7473, 0.8766, 0.9867], ["O", 0.502, 0.8733, 0.5482], ["O", 0.0805, 0.8449, 0.9822], ["Y", 0.9398, 0.9747, 0.0122], ["O", 0.7501, 0.835, 0.5639], ["O", 0.419, 0.8141, 0.9558], ["Y", 0.4455, 0.7723, 0.7645], ["Y", 0.2569, 0.899, 0.0643], ["O", 0.8168, 0.4096, 0.724], ["O", 0.216, 0.6828, 0.1059], ["Y", 0.2504, 0.3888, 0.6547], ["O", 0.2952, 0.4768, 0.9938], ["O", 0.0447, 0.0704, 0.8648], ["O", 0.7184, 0.2726, 0.427], ["O", 0.6334, 0.0866, 0.9527], ["O", 0.2315, 0.6836, 0.8541], ["O", 0.8206, 0.679, 0.8387], ["O", 0.0536, 0.526, 0.0114], ["Al", 0.1635, 0.6329, 0.7258], ["Y", 0.5206, 0.2433, 0.5641], ["O", 0.864, 0.1846, 0.6249], ["O", 0.2881, 0.8855, 0.446], ["Y", 0.9933, 0.3862, 0.8705], ["O", 0.6356, 0.2095, 0.1769], ["Al", 0.1929, 0.5953, 0.9775], ["O", 0.8867, 0.8859, 0.1894], ["Al", 0.154, 0.1297, 0.9596], ["Al", 0.7738, 0.7212, 0.9796], ["Y", 0.0647, 0.1473, 0.5191], ["Al", 0.6353, 0.9332, 0.6071], ["O", 0.8309, 0.4504, 0.9686], ["O", 0.1612, 0.8653, 0.236], ["O", 0.1009, 0.0744, 0.0963], ["O", 0.4543, 0.6259, 0.1402], ["Al", 0.9348, 0.0891, 0.7516], ["O", 0.3904, 0.2804, 0.7235], ["O", 0.0834, 0.5013, 0.7416], ["Y", 0.8378, 0.8874, 0.3777], ["Y", 0.1353, 0.4379, 0.3355], ["O", 0.275, 0.3709, 0.4643]]}, "structure_after_r2scan": {"lattice_angstrom": [[10.915, 0.062, 0.274], [0.062, 11.254, 0.378], [0.274, 0.378, 11.45]], "sites_fractional": [["Al", 0.2318, 0.35, 0.0573], ["O", 0.5172, 0.6627, 0.3878], ["O", 0.9903, 0.7564, 0.3941], ["Al", 0.3582, 0.9491, 0.568], ["Y", 0.6888, 0.983, 0.1386], ["O", 0.5813, 0.6418, 0.719], ["O", 0.1797, 0.1079, 0.3425], ["Y", 0.6623, 0.6379, 0.2293], ["O", 0.8981, 0.3462, 0.1594], ["O", 0.5905, 0.3661, 0.9387], ["O", 0.3504, 0.1015, 0.5455], ["O", 0.3085, 0.8882, 0.7047], ["O", 0.894, 0.0744, 0.3996], ["O", 0.2567, 0.6041, 0.3256], ["Y", 0.4986, 0.4173, 0.0995], ["Al", 0.3057, 0.5807, 0.1775], ["Y", 0.4758, 0.1987, 0.8904], ["O", 0.4813, 0.2718, 0.3813], ["Al", 0.9153, 0.6143, 0.4015], ["Y", 0.0171, 0.7503, 0.178], ["O", 0.1605, 0.3015, 0.934], ["Al", 0.6291, 0.3041, 0.315], ["Y", 0.1261, 0.9059, 0.7754], ["Y", 0.9404, 0.3959, 0.5745], ["O", 0.0707, 0.2774, 0.6838], ["O", 0.1553, 0.3034, 0.1897], ["O", 0.8717, 0.2251, 0.8635], ["Y", 0.3522, 0.2037, 0.2563], ["O", 0.373, 0.2665, 0.064], ["O", 0.2723, 0.5963, 0.603], ["O", 0.6283, 0.6608, 0.9788], ["O", 0.6539, 0.9514, 0.3258], ["Al", 0.7954, 0.154, 0.4927], ["Al", 0.7664, 0.2572, 0.7493], ["O", 0.7697, 0.6795, 0.3645], ["Y", 0.6839, 0.52, 0.8425], ["O", 0.0175, 0.2928, 0.4244], ["O", 0.5716, 0.8143, 0.1632], ["O", 0.6073, 0.4557, 0.2635], ["Y", 0.9917, 0.183, 0.2402], ["Al", 0.2347, 0.9661, 0.3198], ["O", 0.5367, 0.4391, 0.5469], ["Al", 0.7114, 0.9816, 0.86], ["Y", 0.8839, 0.7194, 0.6579], ["Y", 0.6311, 0.6079, 0.537], ["Y", 0.7599, 0.2696, 0.0398], ["O", 0.8635, 0.0072, 0.802], ["Al", 0.9155, 0.4999, 0.1066], ["O", 0.3151, 0.0673, 0.9343], ["O", 0.3739, 0.9972, 0.2358], ["Y", 0.4193, 0.4767, 0.403], ["Y", 0.1734, 0.7065, 0.4604], ["Al", 0.5095, 0.7382, 0.0517], ["Y", 0.4907, 0.8562, 0.3481], ["O", 0.3402, 0.4234, 0.2374], ["O", 0.8343, 0.5749, 0.5499], ["O", 0.0474, 0.5398, 0.4721], ["O", 0.6611, 0.0792, 0.5483], ["O", 0.6124, 0.9193, 0.7623], ["O", 0.8449, 0.1132, 0.1202], ["O", 0.0798, 0.7575, 0.6556], ["O", 0.0629, 0.0348, 0.6394], ["O", 0.8407, 0.6515, 0.0975], ["O", 0.6193, 0.2115, 0.7434], ["O", 0.9725, 0.5554, 0.2557], ["O", 0.7617, 0.8764, 0.9756], ["O", 0.5045, 0.8774, 0.5548], ["O", 0.0832, 0.8558, 0.9785], ["Y", 0.9468, 0.0002, 0.9984], ["O", 0.7614, 0.8377, 0.5653], ["O", 0.4121, 0.8156, 0.9627], ["Y", 0.4577, 0.7824, 0.7791], ["Y", 0.2575, 0.9134, 0.062], ["O", 0.8062, 0.4096, 0.7333], ["O", 0.2093, 0.6878, 0.1027], ["Y", 0.2442, 0.3937, 0.6696], ["O", 0.2941, 0.4951, 0.0288], ["O", 0.0764, 0.0834, 0.8528], ["O", 0.7358, 0.2818, 0.4213], ["O", 0.6395, 0.0812, 0.9601], ["O", 0.2313, 0.6737, 0.8417], ["O", 0.8319, 0.6743, 0.8335], ["O", 0.0507, 0.5255, 0.0078], ["Al", 0.167, 0.6367, 0.7139], ["Y", 0.5092, 0.2337, 0.5802], ["O", 0.8573, 0.2004, 0.6288], ["O", 0.2876, 0.8833, 0.4476], ["Y", 0.9856, 0.3968, 0.8692], ["O", 0.6064, 0.2458, 0.1764], ["Al", 0.1868, 0.6074, 0.9787], ["O", 0.8765, 0.8874, 0.184], ["Al", 0.176, 0.1444, 0.9466], ["Al", 0.7807, 0.7215, 0.9691], ["Y", 0.152, 0.1694, 0.522], ["Al", 0.6422, 0.935, 0.6066], ["O", 0.8229, 0.4558, 0.9777], ["O", 0.1616, 0.8677, 0.2404], ["O", 0.1097, 0.0822, 0.0822], ["O", 0.4588, 0.6152, 0.1418], ["Al", 0.9716, 0.1278, 0.7374], ["O", 0.3807, 0.2767, 0.7343], ["O", 0.0738, 0.5109, 0.7328], ["Y", 0.8357, 0.8933, 0.378], ["Y", 0.1297, 0.4299, 0.3343], ["O", 0.2576, 0.3566, 0.4866]]}, "run_times": ["r²SCAN and HSE06 on the channel's crystal in our DFT code (4 atoms): 11 s on 16 vCPUs (Intel Xeon).", "melt, quench and vibrations of the glass with PET-MAD, 6 runs (105 atoms): 1,989 to 2,184 s each on 4 vCPUs (AMD EPYC).", "r²SCAN relaxation of the glass in our DFT code, 6 runs (105 atoms): 94 to 702 s each on 16 vCPUs (AMD EPYC, Intel Xeon).", "levels of the glass in our DFT code, once with HSE06 and twice with dielectric-dependent PBE0, 6 runs (105 atoms): 182 to 399 s each on 16 vCPUs (AMD EPYC, Intel Xeon).", "melt and quench of the insulator on the channel with PET-MAD, 10 runs (287 atoms): 1,051 to 1,559 s each on 16 vCPUs (AMD EPYC).", "r²SCAN relaxation of the stack in our DFT code, 10 runs (377 atoms): 304 to 1,069 s each on 16 vCPUs (AMD EPYC, Intel Xeon)."]}